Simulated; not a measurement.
{"formula": "SrRuGa6", "space_group": "P4/mmm", "property": "orbital make-up of the electronic states", "method": {"name": "r²SCAN, with Löwdin's projections of the states", "program": "our DFT code", "known_error": "In our tests on 61 crystals, our DFT code and VASP agreed within 0.05 eV on a centre and 1 point on a share nine times in ten, but another choice of orbitals often changes a share by 10 to 60% of itself, and typically moves a centre by 0.1 eV, or by 0.3 for an early metal's d and 0.7 for a metal's p."}, "notes": ["Our DFT code projects the states on free atoms' orbitals, made orthogonal by Löwdin's method, and our own script averages over energy, so counts and shares are approximate.", "A shell's centre is the mean energy of the middle 80% of its filled states, over all its element's atoms, and its marks are the means around their 10% and 90% points. Its count includes its share of the bonds, so a formally empty shell has one too.", "Energies are from the Fermi level, and states are counted down to −12 eV, or −17 for Ga 4s and Ga 4p. A shell may have gaps between its marks, so its centre is a mean and needn't be a level. Weight in a distant band can pull a mark far out, and the centre too.", "Densities of states are of both spins, and are converged to about 5%, except beside narrow peaks and in dips. Those at the Fermi level are averaged over about 0.1 eV, so beside a steep edge they take in its tail.", "The rest of the states lies in shells that aren't named, such as most elements' outer s, or in no orbital, as between the atoms. Most metals' empty p shells aren't projected on, so their neighbours' counts and shares take in part of that weight.", "The empty d shell of Sr is projected on for the shares, and not for the counts.", "The d shell of Sr is wide enough to take in part of the neighbours' states, so its weight at the Fermi level can be too high."], "values": {"filled_shells": {"Ru 4d": {"electrons_per_atom": 7.6, "centre_eV": -1.94, "lower_mark_eV": -4.4, "upper_mark_eV": -0.5}, "Ga 4s": {"electrons_per_atom": 1.1, "centre_eV": -6.47, "lower_mark_eV": -9.5, "upper_mark_eV": -2.3}, "Ga 4p": {"electrons_per_atom": 2.1, "centre_eV": -3.31, "lower_mark_eV": -7.9, "upper_mark_eV": -0.6}}, "states_at_the_fermi_level_per_eV_per_atom": 0.4, "mean_states_per_eV_per_atom_in_ranges_from_the_fermi_level": {"−1.5 to 0 eV": 0.64, "−0.3 to 0 eV": 0.43, "0 to 0.3 eV": 0.38, "0 to 1.5 eV": 0.33}, "shares_at_the_fermi_level_percent": {"Ga 4p": 51, "Ru 4d": 31, "Sr 4d": 8, "Ga 4s": 6, "the rest": 3}, "states_at_the_fermi_level_per_eV_per_atom_of_its_element": {"Sr 4d": 0.27, "Ru 4d": 0.98, "Ga 4s": 0.034, "Ga 4p": 0.27}}, "structure": {"cell": {"a": 4.302, "c": 8.313}, "sites": [["Sr", "1a", 0, 0, 0], ["Ru", "1b", 0, 0, 0.5], ["Ga", "2h", 0.5, 0.5, 0.1483], ["Ga", "4i", 0, 0.5, 0.3366]], "relaxed_in": "r²SCAN", "starting_structure": "a calculated one from the Alexandria database"}, "ground_state": {"method": "r²SCAN", "program": "our DFT code", "energy_above_hull_meV_per_atom": 116, "magnetic_order": "none"}, "notes_on_the_results": {"notes": ["Within 1.5 eV of the Fermi level the density of states, per eV and atom and averaged over about 0.1 eV, is highest (0.81) at −1.20 eV. It stays above half of that from −1.58 to −0.03 eV, which reaches beyond those 1.5 eV. Within 1.5 eV of the Fermi level it is lowest (0.17) at +1.45 eV."]}, "run_times": {"this_property": ["Our DFT code, r²SCAN single point with density of states, 2 runs (8 atoms, 320 k-points, 1,800-point k-mesh for the density of states): 8 to 21 s each on 16 vCPUs.", "Of these, the runs added for the analysis of the shells (methods run: r²SCAN) used 2.1 vCPU-minutes.", "Of these, the runs added for the analysis of the Fermi level (methods run: r²SCAN) used 5.6 vCPU-minutes.", "A calculation may also rest on runs that weren't added for it."]}}